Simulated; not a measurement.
{"formula": "CaCuPuSe3", "space_group": "Cmcm", "property": "refractive index and optical absorption", "method": {"name": "r²SCAN by independent particles, moved to HSE06's gap, without excitons, local fields, phonons or spin–orbit coupling", "program": "dft", "known_error": "We have no test on magnets, and in our tests on 54 other crystals with direct gaps over 1.2 eV, it missed the refractive index measured below the gap by 3% on average."}, "notes": ["Spin–orbit coupling, which is left out, splits a partly filled f shell, and may change the gap and this spectrum markedly.", "The onsets share the error of HSE06's gap. We have no test on such magnets, and in our tests on four magnetic dioxides of actinides HSE06 missed the measured gap by 0.3 eV on average.", "Coordinates of k are in the reciprocal axes of the conventional cell.", "The remaining notes are on the crystal's structure and ground state.", "A partly filled 5f shell has several states in r²SCAN, and a calculation can end in one that is up to 0.1 eV per atom above the lowest, with another gap and another ranking of the magnetic orders.", "r²SCAN puts the filled 5f levels of plutonium too high and the empty ones too low, so the real gap may be much wider than r²SCAN's.", "r²SCAN can choose the wrong magnetic order, or give one to a crystal that really has none."], "caution": "Some of these results are doubtful; see the notes after them.", "values": {"refractive_index_at_long_wavelengths": 2.63, "electronic_permittivity": 6.94, "refractive_index_at_589_nm": 3.23, "refractive_index_at_589_nm_by_polarisation": {"along a": 3.53, "along b": 2.89, "along c": 3.27}, "birefringence_at_long_wavelengths": 0.151, "birefringence_at_589_nm": 0.641, "abbe_number": null, "onset_of_direct_absorption_at_1_per_μm_eV": 1.91, "onset_above_band_gap_eV": 0.46, "onset_of_direct_absorption_at_10_per_μm_eV": 2.12, "direct_absorption_at_589_nm_per_μm": 8.9, "efficiency_of_an_ideal_solar_cell_0.5_μm_thick_by_direct_absorption_percent": 17.9}, "structure": {"cell": {"a": 4.032, "b": 13.212, "c": 10.901}, "sites": [["Ca", "4c", 0, 0.2436, 0.25], ["Cu", "4c", 0, 0.5252, 0.25], ["Pu", "4a", 0, 0, 0], ["Se", "4c", 0, 0.9129, 0.25], ["Se", "8f", 0, 0.3562, 0.5794]], "relaxed_in": "r²SCAN", "starting_structure": "a calculated one from the Alexandria database"}, "ground_state": {"method": "r²SCAN", "program": "dft", "energy_above_hull_meV_per_atom": null, "magnetic_order": "ferromagnetic", "kind_of_order_is_decided_in_this_method": false}, "notes_on_the_results": {"notes": ["Every transition is moved up by 1.19 eV, which makes the least direct gap 1.79 eV, as in HSE06. The band gap in HSE06 is 1.45 eV, and without phonons nothing is absorbed between the two.", "The transition across r²SCAN's least direct gap, at the zone-boundary point k = (0, 1, 0), is forbidden or nearly so: its Kane energy 2|p|²/m is under 0.01 eV. The first transition at that point whose mean Kane energy is 1 eV or more lies 1.78 eV higher.", "Some polarisation reaches 1 per μm at 1.86 eV, and at 2.01 eV all of them do, a spread of 0.16 eV. By axis, it is first reached at 2.01 eV along a, 1.86 eV along b and 1.91 eV along c.", "Up to 9 eV, the mean ε₂, smoothed by 0.1 eV, has peaks of 3.4 at 2.3 eV, 9.3 at 5.2 eV and 7.4 at 7.6 eV.", "Light of 589 nm lies above the direct gap, so the index there is the real part of a complex one, which we haven't tested and which can change fast with the wavelength. The mean index doesn't rise from 656 nm to 486, where it is 3.00 and 2.73, so it has no Abbe number.", "Sunlight (AM1.5G) offers 30.8 mA/cm² above the band gap of 1.45 eV, of which a film 500 nm thick on a mirror, with no reflection at its front, absorbs 17.1 by direct transitions. With only the radiative loss of a perfect absorber with that gap, a film's efficiency would be 17.9%. With so indirect a gap a real film also absorbs with a phonon's help, as silicon does, and could be far more efficient. That is as uncertain as the absorption near the edge.", "The shift exceeds the gap that it corrects, so the strength of the absorption near the edge is uncertain. Where that absorption is strong, the index is uncertain too, even at long wavelengths. In a magnet one shift for all transitions is crude, and those within an ion's own shell, which colour many such crystals, are missing. With Pu, spin–orbit coupling could lower the edge by anything from almost nothing to about 1.2 eV, and no value from this spectrum is corrected for that. If p, d or f levels of Pu form a band edge, spin–orbit coupling mixes them, which can brighten a weak or forbidden transition, though not one that parity forbids, and can shrink the spread between polarisations. r²SCAN misplaces the f levels of Pu, so the transitions from or to them are unreliable.", "The remaining notes are on the crystal's structure and ground state.", "The ground state's moments on plutonium are the spins alone, without the orbital moments that spin–orbit coupling brings. The real moments on plutonium, and their order, may be quite different, or they may vanish.", "The magnetic order is undecided, since the lowest states are too close to rank with confidence.", "The magnetic order is in doubt, since the runs that ranked the orders may have filled the orbitals differently.", "A run with spin–orbit coupling can settle in several states, so it was started both afresh and from the saved density of a run without the coupling. The start from the density gives the values with the coupling, since it ended 24 meV per Pu atom below the fresh start, which had a gap of 0.37 eV. These starts can't rule out a still lower state. Each run that read the density was on the DFT code, and its time includes a repeat of the run that saved it."]}, "run_times": {"this_property": ["HSE06 single point with band energies, with its SCF unconverged, 2 runs (12 atoms, 24 k-points, bands at 4 k-points, spin-polarised): 47 s to 3.8 min each on 16 vCPUs.", "PBEsol+U single point, 2 runs (12 atoms, 12 k-points, spin-polarised): 13 to 29 s each on 4 vCPUs (AMD EPYC).", "PBEsol+U search for the lowest filling of the orbitals (12 atoms, 12 k-points, spin-polarised, light settings): 3.4 min on 4 vCPUs (AMD EPYC).", "HSE06 single point with band energies (12 atoms, 24 k-points, bands at 4 k-points, spin-polarised): 4.7 min on 16 vCPUs (AMD EPYC).", "r²SCAN single point with independent-particle optics, 2 runs (12 atoms, 162 k-points, spin-polarised): 3.8 min (1 k-point for the optics, 53 empty bands) and 28 min (88 empty bands, k·p interpolation between the k-points) on 16 vCPUs.", "Together these used 11 vCPU-hours."]}}